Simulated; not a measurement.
{"formula": "Ti2Mn3Sb2", "space_group": "R3m", "property": "magnetic ground state among collinear orders", "method": {"name": "r²SCAN", "program": "dft", "known_error": "On metals of V to Ni other than oxides and halides in our tests, it told rightly whether a magnet has a net moment or is an antiferromagnet in 82 of 96, made strong magnets' net moments 14% too large on average, and gave moments to 13 of 22 that have no magnetic order. Its competing phases and elements may have used any of our builds. Put on one zero, their energies agreed within 0.13 meV per atom in nine of ten, but about one magnetic run in fifty ended in another state."}, "notes": ["The moments are spins alone, and a site's is that within a sphere whose radius is about 0.4 of its atom's shortest bond.", "A label such as Ti1 counts that element's sites, in the structure's order.", "The values with spin–orbit coupling rest on a further run, with no atom moved and the spins started along c. All the others leave it out.", "Moments that are too large can reverse the polarisation's sign, as they do in iron.", "In our tests r²SCAN made most magnetic metals' net moments too large, a few by over half. A weak moment can be several times too large, and even a large one may not be real.", "r²SCAN's large moments on Mn made several metals' volumes over 5% too large in our tests."], "caution": "Some of these results are doubtful; see the notes after them.", "structure": {"cell": {"a": 4.455, "c": 21.492}, "sites": [["Ti", "3a", 0, 0, 0], ["Ti", "3a", 0, 0, 0.4951], ["Mn", "3a", 0, 0, 0.1266], ["Mn", "3a", 0, 0, 0.6197], ["Mn", "3a", 0, 0, 0.8741], ["Sb", "3a", 0, 0, 0.2552], ["Sb", "3a", 0, 0, 0.7448]], "relaxed_in": "r²SCAN", "starting_structure": "a calculated one from the Open Quantum Materials Database"}, "values": {"magnetic_order": "ferrimagnetic", "kind_of_order_is_decided_in_this_method": true, "net_moment_μB_per_formula_unit": 6.74, "magnetisation_T": 0.64, "site_moments_μB": {"Ti1": -1.34, "Ti2": -1.3, "Mn1": 3.29, "Mn2": 3.13, "Mn3": 3.52}, "spin_polarisation_at_fermi_level_percent": -75, "with_spin_orbit": {"sizes_of_spin_moments_μB": {"Ti": 1.33, "Mn": {"from": 3.12, "to": 3.51}}, "net_spin_moment_μB_per_formula_unit": 6.68}, "without_it_on_the_same_k_points": {"sizes_of_spin_moments_μB": {"Ti": 1.33, "Mn": {"from": 3.12, "to": 3.51}}, "net_spin_moment_μB_per_formula_unit": 6.68}, "list_of_orders": [{"order": "the ground state's order (spins opposed in all of the Mn2–Ti2 pairs at 2.68 Å, all of the Mn1–Ti2 pairs at 2.68 Å, all of the Mn3–Ti1 pairs at 2.71 Å and all of the Mn1–Ti1 pairs at 2.72 Å)", "energy_meV_per_magnetic_atom": 0}, {"order": "spins opposed in all of the Mn2–Ti2 pairs at 2.68 Å, all of the Mn1–Ti2 pairs at 2.68 Å, all of the Mn3–Ti1 pairs at 2.71 Å and none of the Mn1–Ti1 pairs at 2.72 Å", "energy_meV_per_magnetic_atom": 30}, {"order": "spins opposed in none of the Mn2–Ti2 pairs at 2.68 Å, all of the Mn1–Ti2 pairs at 2.68 Å, none of the Mn3–Ti1 pairs at 2.71 Å and all of the Mn1–Ti1 pairs at 2.72 Å", "energy_meV_per_magnetic_atom": 118}]}, "ground_state": {"method": "r²SCAN", "program": "dft", "energy_above_hull_meV_per_atom": 90}, "notes_on_the_results": {"notes": ["By their coarse meshes of k-points, the list's energies can be several meV off.", "The polarisation is averaged over about 0.1 eV, and is negative since it favours the minority spin.", "Spins are opposed in all of the Mn2–Ti2 pairs at 2.68 Å and in all of the Mn1–Ti2 pairs at 2.68 Å.", "This is the lowest state found from 38 collinear starts. The list's distances and energies, per Ti or Mn atom, are from rougher runs with fewer k-points, on the structure relaxed from parallel spins. Some spins of a parallel start turned over by themselves, so there is no relaxed parallel state to compare with. The list leaves out further states, from +134 up."]}}